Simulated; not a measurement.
{"formula": "FrZnCrF6", "space_group": "Imma", "property": "electric field gradients and quadrupole couplings", "method": {"name": "r²SCAN+U (U = 1 eV on Cr)", "program": "dft", "known_error": "In our tests on 74 crystals, none a known magnet or with a U, 83 quadrupole couplings lay typically 10% from the measured ones, but small ones can be far off, and in four salts with nearly degenerate d orbitals Fe's Mössbauer splittings were mostly 1.6 to 3 times too large."}, "notes": ["The gradients are for atoms at rest. Vzz is the tensor's principal value of largest size. A coupling is the size of eQVzz/h, for the isotope's tabulated quadrupole moment Q (Stone, IAEA, INDC(NDS)-0833, 2021). A site's number counts its element's sites in the structure's order.", "We haven't compared a gradient at Fr with measurement, so the known error doesn't cover it.", "The gradients are those of the magnetic state, whose order, uneven filling of the orbitals or slight distortion can give a site a gradient or an asymmetry that the structure's symmetry forbids. Where it makes a site's atoms differ, the largest is given. An NQR line leaves out the hyperfine field of that order, which would split it.", "The values leave out spin–orbit coupling.", "The remaining notes are on the crystal's structure and ground state.", "Nearly all the compounds of Fr from which the hull is built are copies of like elements' compounds, so a missing competing phase is likelier than usual.", "In our tests on five chlorides and bromides, the gap in r²SCAN with a U was up to 1.5 eV too narrow. We have tested no fluoride, whose gap may be several eV too narrow.", "r²SCAN+U can choose the wrong magnetic order, or give one to a crystal that really has none."], "caution": "Some of these results are doubtful; see the notes after them.", "structure": {"cell": {"a": 7.33, "b": 7.333, "c": 10.456}, "sites": [["Fr", "4e", 0, 0.25, 0.6213], ["Zn", "4c", 0.25, 0.25, 0.25], ["Cr", "4a", 0, 0, 0], ["F", "4e", 0, 0.25, 0.3207], ["F", "4e", 0, 0.25, 0.9407], ["F", "16j", 0.1857, 0.0488, 0.122]], "relaxed_in": "r²SCAN+U (U = 1 eV on Cr)", "starting_structure": "a guess, made by putting other elements into another crystal's structure, with its cell estimated from like compounds, by learned potentials and a fit to DFT's volumes"}, "values": {"sites": {"Fr": {"Vzz_1e21_V_per_m2": -2.26, "asymmetry": 0.98}, "Zn": {"Vzz_1e21_V_per_m2": -3.67, "asymmetry": 0.05, "Vzz_axis": "towards a neighbouring F", "isotope": "67Zn", "quadrupole_coupling_size_MHz": 10.8, "highest_NQR_line_MHz": 3.25}, "Cr": {"Vzz_1e21_V_per_m2": 3.61, "asymmetry": 0.11, "isotope": "53Cr", "quadrupole_coupling_size_MHz": 13.1, "highest_NQR_line_MHz": 6.56}, "F1": {"Vzz_1e21_V_per_m2": 8.72, "asymmetry": 0.35}, "F2": {"Vzz_1e21_V_per_m2": 11.1, "asymmetry": 0.3}, "F3": {"Vzz_1e21_V_per_m2": 9.56, "asymmetry": 0.32}}}, "ground_state": {"method": "r²SCAN+U", "program": "dft", "energy_above_hull_meV_per_atom": 0, "magnetic_order": "antiferromagnetic"}, "notes_on_the_results": {"notes": ["Among the atoms of Zn, Vzz lies along 2 different directions.", "Where the asymmetry is near 1, Vzz's sign and axis say little."]}, "run_times": {"this_property": ["r²SCAN+U single point with electric field gradients (18 atoms, 5×5×5 k-mesh, spin-polarised): 24 s on 16 vCPUs (Intel Xeon)."]}}